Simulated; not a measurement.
{"formula": "C22H10Br2F4", "space_group": "P-1", "property": "refractive index and optical absorption", "method": {"name": "r²SCAN+rVV10 by independent particles, moved to HSE06's gap, without excitons, local fields, phonons or spin–orbit coupling", "program": "dft", "known_error": "In our tests on three crystals of molecules or rare-gas atoms the refractive index was 6 to 9% too high, partly because their relaxed cells are denser than the measured ones."}, "notes": ["Local fields, which are strong in a molecule or a molecular ion, would lower the index most along its bonds, and can halve the birefringence.", "The onsets rest on HSE06's gap, which is too narrow in such crystals, and leave out excitons, which lower a real edge and so take back much of that error, or reverse it. In our two tests, that gap lay 0.3 and 0.4 eV above the measured edge of absorption.", "Coordinates of k are in the reciprocal axes of the conventional cell.", "The remaining notes are on the crystal's structure and ground state.", "In a crystal of molecules, the gap in r²SCAN+rVV10 was typically 35 to 45% narrower than by G₀W₀ in our tests."], "structure": {"cell": {"a": 6.872, "b": 8.193, "c": 8.595, "alpha": 116.29, "beta": 89.99, "gamma": 102.22}, "sites": [["C", "2i", 0.0006, 0.4173, 0.1119], ["C", "2i", 0.071, 0.6911, 0.0632], ["C", "2i", 0.0721, 0.6093, 0.174], ["C", "2i", 0.3046, 0.1921, 0.5656], ["C", "2i", 0.3208, 0.1217, 0.6841], ["C", "2i", 0.3659, 0.3832, 0.6175], ["C", "2i", 0.3968, 0.2422, 0.8583], ["C", "2i", 0.4106, 0.1754, 0.9847], ["C", "2i", 0.4468, 0.5086, 0.7894], ["C", "2i", 0.4614, 0.4379, 0.9121], ["C", "2i", 0.4862, 0.2944, 0.153], ["H", "2i", 0.2433, 0.0967, 0.4318], ["H", "2i", 0.2745, 0.9723, 0.6426], ["H", "2i", 0.3494, 0.4378, 0.5254], ["H", "2i", 0.3569, 0.0268, 0.9439], ["H", "2i", 0.4949, 0.2412, 0.2476], ["Br", "2i", 0.0055, 0.6915, 0.7372], ["F", "2i", 0.1395, 0.8758, 0.1278], ["F", "2i", 0.1439, 0.718, 0.3407]], "relaxed_in": "r²SCAN+rVV10", "starting_structure": "a measured one from the Crystallography Open Database"}, "values": {"refractive_index_at_long_wavelengths": 1.93, "electronic_permittivity": 3.82, "refractive_index_at_589_nm": 2.06, "refractive_index_at_589_nm_by_polarisation": {"at 14° from a": 1.55, "at 13° from b": 2.14, "at 36° from c": 2.49}, "birefringence_at_long_wavelengths": 0.698, "birefringence_at_589_nm": 0.936, "abbe_number": 7.7, "onset_of_direct_absorption_at_1_per_μm_eV": 3.19, "onset_above_band_gap_eV": 0.0, "onset_of_direct_absorption_at_10_per_μm_eV": 3.21, "direct_absorption_at_589_nm_per_μm": 0, "efficiency_of_an_ideal_solar_cell_0.5_μm_thick_by_direct_absorption_percent": 2.5}, "ground_state": {"method": "r²SCAN+rVV10", "program": "dft", "energy_above_hull_meV_per_atom": 241, "magnetic_order": "none"}, "notes_on_the_results": {"notes": ["Every transition is moved up by 0.56 eV, which makes the least direct gap 3.19 eV, as in HSE06. That is also its band gap.", "The transition across r²SCAN+rVV10's least direct gap, at the zone-boundary point k = (0.5, −0.5, 0), is allowed: its Kane energy 2|p|²/m is 1.65 eV, as a mean over polarisations.", "Some polarisation reaches 1 per μm at 3.19 eV, and at 4.43 eV all of them do, a spread of 1.24 eV. The first polarisation lies at 44° from c and the last at 33° from a, 71° apart. In between, the strongest absorption falls back to 0.00 per μm, at 3.48 eV.", "Up to 10 eV, the mean ε₂, smoothed by 0.1 eV, has 8 peaks, of which the lowest in energy and the most prominent are 8.3 at 3.3 eV, 5.2 at 4.2 eV, 6.6 at 5.0 eV and 3.3 at 6.4 eV.", "The mean indices, the absorption, its onsets and the efficiency are from n and k averaged over the three principal polarisations, whose permittivities are the eigenvalues of the complex tensor. The electronic permittivity is the mean of those eigenvalues in the static limit, and so needn't be the mean index squared.", "Sunlight (AM1.5G) offers 1.1 mA/cm² above the band gap of 3.19 eV, of which a film 500 nm thick on a mirror, with no reflection at its front, absorbs 0.9. With only the radiative loss of a perfect absorber with that gap, a film's efficiency would be 2.5%.", "At photon energies where a polarisation has a negative ε₁ and an ε₂ under 0.05, it reflects light and hardly absorbs it, so its k counts as zero in the absorption, the onsets and the efficiency. That holds for a uniform film, and for these smeared lines, which have no far tails. Lines with tails could absorb much of that light, and so could a film of very fine grains, unless all three ε₁ are negative. Counting that k would raise the efficiency from 2.5 to 2.8%."]}, "run_times": {"this_property": ["HSE06 single point with band energies (38 atoms, 24 k-points, bands at 4 k-points): 31 s on 16 vCPUs (AMD EPYC).", "r²SCAN+rVV10 single point with independent-particle optics (38 atoms, 48 k-points, 168 bands, k·p interpolation between the k-points): 28 s on 16 vCPUs (AMD EPYC).", "r²SCAN+rVV10 single point with independent-particle optics (38 atoms, 48 k-points, 1 k-point for the optics, 56 empty bands): 35 s on 16 vCPUs (Intel Xeon).", "Together these used 25 vCPU-minutes."]}}